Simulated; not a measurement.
{"formula": "Tm6SbO12", "space_group": "R-3", "property": "magnetic ground state among collinear orders", "method": {"name": "r²SCAN", "program": "our DFT code", "known_error": "On oxides and halides that come out as metals without a U in our tests, it told rightly whether a magnet has a net moment or is an antiferromagnet in 25 of 44, and gave moments to 32 of 38 that have no magnetic order. Its competing phases and elements may have used any of our builds. Put on one zero, their energies agreed within 0.13 meV per atom in nine of ten, but about one magnetic run in fifty ended in another state."}, "notes": ["The moments are spins alone, and a site's is that within a sphere whose radius is about 0.4 of its atom's shortest bond.", "A label such as O1 counts that element's sites, in the structure's order.", "The values with spin–orbit coupling rest on a further run, with no atom moved and the spins started along c. All the others leave it out. That run, and the one without it on the same k-points, are VASP's in r²SCAN, since our DFT code can't add it with our PAW files that hold 4f electrons in the core. VASP's hold them there too.", "Tm is calculated as trivalent, with its 4f electrons held in the core, so their moment and levels are left out. Its PAW file is pslibrary's, regenerated with an added f projector that was set by agreement with VASP.", "The ground state's values with spin–orbit coupling are our DFT code's without it, plus the changes that VASP finds in r²SCAN, since our DFT code can't add it with our PAW files that hold 4f electrons in the core.", "r²SCAN can give a metal moments that are too large, or that the real one lacks, and can choose the wrong order."], "caution": "Some of these results are doubtful; see the notes after them.", "values": {"magnetic_order_without_4f_moments": "ferromagnetic", "kind_of_order_is_decided_in_this_method": true, "net_moment_without_4f_moments_μB_per_formula_unit": 1.0, "magnetisation_without_4f_moments_T": 0.048, "site_moments_without_4f_moments_μB": {"O1": 0.16}, "spin_polarisation_at_fermi_level_percent_without_4f_moments": -100, "whole_band_gap_of_the_insulating_spin_eV": 4.75, "with_spin_orbit": {"sizes_of_spin_moments_without_4f_moments_μB": {"O": {"from": 0.01, "to": 0.16}}, "net_spin_moment_without_4f_moments_μB_per_formula_unit": 1.0}, "without_it_on_the_same_k_points": {"sizes_of_spin_moments_without_4f_moments_μB": {"O": {"from": 0.01, "to": 0.16}}, "net_spin_moment_without_4f_moments_μB_per_formula_unit": 1.0}, "list_of_orders": [{"order": "parallel spins", "energy_meV_per_magnetic_atom": 0}, {"order": "no moments", "energy_meV_per_magnetic_atom": 14.0}]}, "structure": {"cell": {"a": 9.636, "c": 9.112}, "sites": [["Tm", "18f", 0.0473, 0.2588, 0.6489], ["Sb", "3a", 0, 0, 0], ["O", "18f", 0.0354, 0.222, 0.3998], ["O", "18f", 0.0408, 0.195, 0.8884]], "relaxed_in": "r²SCAN", "starting_structure": "a calculated one from the Alexandria database"}, "ground_state": {"method": "r²SCAN", "program": "our DFT code", "energy_above_hull_meV_per_atom": 19}, "notes_on_the_results": {"notes": ["By their coarse meshes of k-points, the list's energies can be several meV off.", "The polarisation is averaged over about 0.1 eV, and is negative since it favours the minority spin.", "This is the lowest state found from seven collinear starts. The list's distances and energies, per magnetic atom, are from rougher runs with fewer k-points, on the structure relaxed from parallel spins. With the full k-points, and relaxed only where that promised a gain, the best other state lies 14.2 meV per magnetic atom higher. The atoms that count as magnetic here are half of the O.", "The ground state's Fermi level lies about 0.1 eV below a gap of about 4.3 eV, with 1 hole between them for every 19 atoms. It is a half-metal, with its gap in the majority spin. The crystal's carriers and moments are those of holes in its anions' p bands. A functional without exact exchange spreads such holes too far, and so can a hybrid on the same symmetric structure. A real crystal would probably trap them, on single anions or in bonds between two, and not be a magnetic metal."]}}